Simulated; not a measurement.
{"formula": "Ca2Hf7O16", "space_group": "R-3", "property": "point defect", "of": {"defect": "interstitial Hf"}, "method": {"name": "DD-RSH-CAM supercell at one k-point, with the atoms held where r²SCAN left them after a search in PBEsol, and corrected for its size", "program": "VASP 6.6.1, with our DFT code for the band gap and the permittivities, and pydefect 0.10.1 for the correction"}, "notes": ["Charges from +4 to −4 were calculated, in a supercell of 75 atoms whose images lie 9.5 Å apart. There, at one mean-value k-point, away from Γ, VASP relaxed 21 defect structures with PBEsol, and then, with r²SCAN, the best at each charge that the defect held. A relaxation stops, often at its first step in the second functional, once it is predicted to gain under 4 meV more in the first or 8 meV in the second, and that gain is counted. One that runs out of steps may have up to 50 meV left. The size correction (after Kumagai and Oba) uses a static permittivity of 18.3 to 18.9 by axis.", "Where Hf has a partly filled d or f shell, its levels are less sure, since its structures and spins come from semilocal functionals, and a hybrid too can misplace such a shell.", "Each charge's spin was chosen at a k-point that splits degenerate levels, and in PBEsol unless another came close there, so a higher one may be the true one. Only its likeliest places were calculated, so a lower one may have been missed. Only the nearest neighbours are listed, so longer bonds may be left out.", "The remaining notes are on the crystal's structure and ground state.", "The gap in r²SCAN is typically 20 to 30% too narrow, by our tests."], "caution": "Some of these results are doubtful; see the notes after them.", "structure": {"cell": {"a": 6.327, "c": 26.355}, "sites": [["Ca", "6c", 0, 0, 0.3333], ["Hf", "3a", 0, 0, 0], ["Hf", "18f", 0.0016, 0.3725, 0.8859], ["O", "6c", 0, 0, 0.238], ["O", "6c", 0, 0, 0.4263], ["O", "18f", 0.0076, 0.2882, 0.9596], ["O", "18f", 0.0135, 0.2876, 0.1361]], "relaxed_in": "r²SCAN", "starting_structure": "a calculated one from the Materials Project"}, "values": {"host_band_gap_eV": 7.1, "stable_charges": null, "transition_levels": [{"charges": "+4/+3", "above_valence_band_eV": 4.28, "below_conduction_band_eV": 2.83}, {"charges": "+3/+2", "above_valence_band_eV": 4.81, "below_conduction_band_eV": 2.29}, {"charges": "+2/0", "above_valence_band_eV": 5.32, "below_conduction_band_eV": 1.78}, {"charges": "0/-1", "above_valence_band_eV": null, "below_conduction_band_eV": null}, {"charges": "-1/-4", "above_valence_band_eV": null, "below_conduction_band_eV": null}]}, "ground_state": {"method": "r²SCAN", "program": "our DFT code", "energy_above_hull_meV_per_atom": 3, "magnetic_order": "none"}, "notes_on_the_results": {"notes": ["VASP then ran DD-RSH-CAM on nine of the defect's structures and on the perfect cell, with the atoms held. Those are the states that were stable in r²SCAN or might become so, with any other spin that lay lowest in PBEsol but that neither of the two could hold, and the hybrid hasn't tested any other charge. The valence-band top is the perfect cell's highest level, moved by r²SCAN's step from its k-point to the true top, and the gap of 7.1 eV is DD-RSH-CAM's by our DFT code. These values leave out spin–orbit coupling, which hardly changes the ground state's gap. DD-RSH-CAM's share of exact exchange falls from 100% at short range to 24% at long range, which is the inverse of the crystal's electronic permittivity, and is half way between at 0.3 Å. Where a band edge is made of d levels whose shell isn't full, DD-RSH-CAM's gap can be far too wide: by 1 to 3 eV in the monoxides from MnO to NiO (Liu et al., 2020, J. Phys.: Condens. Matter 32, 015502). In our tests it is 0.7 eV too wide in TiO₂, whose shell is empty, and in LiCoO₂, whose cobalt has no moment, it is 6.5 eV where HSE06 gives 4.2.", "The study in r²SCAN has these doubts. At a charge of −1, but for the move of the conduction-band bottom to HSE06's, electrons are bound hardly more deeply than in the perfect crystal, if at all, and may lie on the host. So that charge isn't counted. The closed shell at a charge of −2 came out unstable beside a stable open one, from whose structure it wasn't started. So a lower form or spin of it may have been missed, and its energy and levels aren't settled. Whether a charge more negative than +1 is stable isn't known, since that turns on an energy that this method can't give. The hybrid ran only on its structures, so a level beside a charge of −1 and −2 isn't settled here either.", "As the Fermi level rises through the gap, the defect's charge seems to go from +4 to +3, then +2, then 0, then −1, then −4. (+4/+3) lies 4.28 eV above the valence-band top and 2.83 eV below the conduction-band bottom. (+3/+2) lies 4.81 eV above the valence-band top and 2.29 eV below the conduction-band bottom. (+2/0) lies 5.32 eV above the valence-band top and 1.78 eV below the conduction-band bottom. It takes more than one electron at once, but there the charge +1 lies 0.03 eV higher, so near that a negative U isn't shown. (0/−1) isn't settled, and came out 5.35 eV above the valence-band top and 1.75 eV below the conduction-band bottom. (−1/−4) isn't settled, and came out 5.92 eV above the valence-band top and 1.18 eV below the conduction-band bottom. It takes more than one electron at once (negative U), and there the charge −2 lies 0.37 eV higher and −3 lies 0.05 eV higher.", "Counting from the valence-band top, the study from r²SCAN's energies, in HSE06's gap of 6.0 eV, has (+4/+3) at 3.44 eV; (+3/+2) at 3.92 eV; (+2/+1) at 4.31 eV; (+1/−1) at 4.38 eV; (−1/−3) at 5.01 eV; (−3/−4) at 5.08 eV. That puts (+4/+3) 2.53 eV, (+3/+2) 2.05 eV, (+2/+1) 1.67 eV, (+1/−1) 1.59 eV, (−1/−3) 0.96 eV and (−3/−4) 0.90 eV below HSE06's conduction-band bottom. Not all of that study's levels are settled.", "At a charge of +4, it has 7 O at 2.01 to 2.24 Å. At a charge of +3, with one unpaired electron and 83% of the atoms' spin on two Hf, it has 7 O at 2.05 to 2.27 Å. At a charge of +2, it has 7 O at 2.08 to 2.26 Å. At a charge of 0, it has 7 O at 2.10 to 2.30 Å. At a charge of −1, with one unpaired electron and 75% of the atoms' spin on two Hf, it has 7 O at 2.05 to 2.27 Å."], "on_the_method": {"known_error": "This sort of defect wasn't checked systematically, but donors' levels deeper than 0.1 eV were 0.4 eV from measured ones on average, and anion vacancies' 0.2 eV."}}, "run_times": {"this_property": ["Our DFT code, r²SCAN DFPT permittivity and Born charges with their ground state (25 atoms, 32 k-points, further k-points of its own for the field's response): 31 s on 16 vCPUs (Intel Xeon).", "Our DFT code, RPA@r²SCAN dielectric matrix at one q-point with its ground state (25 atoms, 4 k-points, 1,271 empty bands, 150 eV screening cutoff): 51 s on 16 vCPUs (AMD EPYC).", "Our DFT code, DD-RSH-CAM single point (25 atoms, 25 k-points): 64 s on 16 vCPUs (AMD EPYC).", "Our DFT code, DD-RSH-CAM's screened stand-in single point with band energies (25 atoms, 25 k-points, bands at 2 k-points): 2.2 min on 16 vCPUs (AMD EPYC).", "Our DFT code, r²SCAN single point (25 atoms, 32 k-points): 12 s on 4 vCPUs (Intel Xeon 6975P-C).", "Our DFT code, HSE06 single point with band energies (25 atoms, 25 k-points, bands at 2 k-points): 86 s on 16 vCPUs (AMD EPYC).", "Our DFT code, r²SCAN single point with band energies (25 atoms, 81 k-points, bands at 4 k-points): 24 s on 4 vCPUs (Intel Xeon 6975P-C).", "Our DFT code, r²SCAN DFPT Γ-point phonons, permittivity and Born charges with their ground state (25 atoms, 32 k-points, further k-points of its own for the field's response): 3.0 min on 4 vCPUs (AMD EPYC 9R45).", "pydefect, finite-size charge corrections, 35 runs: 2 to 3 s each on 4 vCPUs, summing to 82 s.", "Its runs, timed or not, include those on the perfect crystal, and the semilocal search for the defect's structures."]}}